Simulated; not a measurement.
{"series": "A free film of a compound in the phase polar orthorhombic (Pca2₁) with (001) faces, 6 layers of cations thick, at its crystal's own lattice, with 1 × (NH2⁻ added on the polarisation's positive face and H⁺ added on its negative one) in the cell", "what_changes": "the compound", "about": "These values are gathered from the members' own records, and the series may have further members that aren't given here. A pair of members is compared in the methods that have both. The methods disagree on it if two put it in opposite orders, each by more than any stated margin, and it's otherwise too close to tell if one is within that margin. Signs are counted likewise. A percentage is null where the mean size is within the margin. Agreement between methods doesn't show that they're right.", "quantities": [{"quantity": "the mean surface energy of its two faces, against free NH3 at 0 K, in J/m²", "methods_and_checks": ["Single points, in VASP unless another code is named, on r²SCAN+rVV10 structures that the learned potential PET-MAD searched, at 0 K with static nuclei. One-shot HSE06 is HSE06's energy and levels on r²SCAN+rVV10's orbitals, without self-consistency. It hasn't been checked against measurements. A search with twice the effort, from another seed, found a lower form, by over 0.02 J/m², in 3 of 34 films with an ending or moved ions that keep their phase. The largest gain was 0.09 J/m², or 8% of their mean surface energy. The records give the forms so found, but a film with no such start may have missed as much."], "members": [{"member": "HfO2", "r²SCAN+rVV10": 1.718, "r²SCAN": 1.528, "PBEsol": 1.419, "LDA": 1.523, "one-shot HSE06": 1.427, "HSE06": 1.422}, {"member": "ZrO2", "r²SCAN+rVV10": 1.58, "r²SCAN": 1.406, "PBEsol": 1.316, "LDA": 1.423, "one-shot HSE06": 1.332, "HSE06": 1.331}, {"member": "Hf0.5Zr0.5O2", "r²SCAN+rVV10": 1.642, "r²SCAN": 1.459, "PBEsol": 1.363, "LDA": 1.475, "one-shot HSE06": 1.372, "HSE06": 1.369}], "agreement": {"margin": 0.02, "all methods": {"on_each_member's_sign": {"agree": 3, "disagree": 0}, "on_each_pair's_order": {"agree": 3, "disagree": 0}}, "r²SCAN against r²SCAN+rVV10": {"on_each_member's_sign": {"agree": 3, "disagree": 0}, "on_each_pair's_order": {"agree": 3, "disagree": 0}, "mean_difference": -0.182, "mean_absolute_difference_as_percent_of_the_mean_size": 11.1, "mean_absolute_difference_in_changes_between_members_as_percent_of_their_mean_size": 11.6}, "PBEsol against r²SCAN+rVV10": {"on_each_member's_sign": {"agree": 3, "disagree": 0}, "on_each_pair's_order": {"agree": 3, "disagree": 0}, "mean_difference": -0.281, "mean_absolute_difference_as_percent_of_the_mean_size": 17.0, "mean_absolute_difference_in_changes_between_members_as_percent_of_their_mean_size": 25.4}, "LDA against r²SCAN+rVV10": {"on_each_member's_sign": {"agree": 3, "disagree": 0}, "on_each_pair's_order": {"agree": 3, "disagree": 0}, "mean_difference": -0.173, "mean_absolute_difference_as_percent_of_the_mean_size": 10.5, "mean_absolute_difference_in_changes_between_members_as_percent_of_their_mean_size": 27.5}, "one-shot HSE06 against r²SCAN+rVV10": {"on_each_member's_sign": {"agree": 3, "disagree": 0}, "on_each_pair's_order": {"agree": 3, "disagree": 0}, "mean_difference": -0.27, "mean_absolute_difference_as_percent_of_the_mean_size": 16.4, "mean_absolute_difference_in_changes_between_members_as_percent_of_their_mean_size": 31.2}, "HSE06 against r²SCAN+rVV10": {"on_each_member's_sign": {"agree": 3, "disagree": 0}, "on_each_pair's_order": {"agree": 3, "disagree": 0}, "mean_difference": -0.273, "mean_absolute_difference_as_percent_of_the_mean_size": 16.6, "mean_absolute_difference_in_changes_between_members_as_percent_of_their_mean_size": 34.1}}}, {"quantity": "the film's energy over the compound's usual crystal, against free NH3 at 0 K, in meV per cation", "methods_and_checks": ["Single points, in VASP unless another code is named, on r²SCAN+rVV10 structures that the learned potential PET-MAD searched, at 0 K with static nuclei. One-shot HSE06 is HSE06's energy and levels on r²SCAN+rVV10's orbitals, without self-consistency. It hasn't been checked against measurements. A search with twice the effort, from another seed, found a lower form, by over 0.02 J/m², in 3 of 34 films with an ending or moved ions that keep their phase. The largest gain was 0.09 J/m², or 8% of their mean surface energy. The records give the forms so found, but a film with no such start may have missed as much."], "members": [{"member": "HfO2", "r²SCAN+rVV10": 513.1, "r²SCAN": 478.2, "PBEsol": 446.6, "LDA": 463.6, "one-shot HSE06": 460.8, "HSE06": 460.0}, {"member": "ZrO2", "r²SCAN+rVV10": 473.5, "r²SCAN": 440.5, "PBEsol": 417.6, "LDA": 435.4, "one-shot HSE06": 432.2, "HSE06": 432.2}, {"member": "Hf0.5Zr0.5O2", "r²SCAN+rVV10": 491.1, "r²SCAN": 456.8, "PBEsol": 430.8, "LDA": 449.7, "one-shot HSE06": 444.3, "HSE06": 443.8}], "agreement": {"margin": 3.0, "all methods": {"on_each_member's_sign": {"agree": 3, "disagree": 0}, "on_each_pair's_order": {"agree": 3, "disagree": 0}}, "r²SCAN against r²SCAN+rVV10": {"on_each_member's_sign": {"agree": 3, "disagree": 0}, "on_each_pair's_order": {"agree": 3, "disagree": 0}, "mean_difference": -34.1, "mean_absolute_difference_as_percent_of_the_mean_size": 6.9, "mean_absolute_difference_in_changes_between_members_as_percent_of_their_mean_size": 4.8}, "PBEsol against r²SCAN+rVV10": {"on_each_member's_sign": {"agree": 3, "disagree": 0}, "on_each_pair's_order": {"agree": 3, "disagree": 0}, "mean_difference": -60.9, "mean_absolute_difference_as_percent_of_the_mean_size": 12.4, "mean_absolute_difference_in_changes_between_members_as_percent_of_their_mean_size": 26.8}, "LDA against r²SCAN+rVV10": {"on_each_member's_sign": {"agree": 3, "disagree": 0}, "on_each_pair's_order": {"agree": 3, "disagree": 0}, "mean_difference": -43.0, "mean_absolute_difference_as_percent_of_the_mean_size": 8.7, "mean_absolute_difference_in_changes_between_members_as_percent_of_their_mean_size": 28.8}, "one-shot HSE06 against r²SCAN+rVV10": {"on_each_member's_sign": {"agree": 3, "disagree": 0}, "on_each_pair's_order": {"agree": 3, "disagree": 0}, "mean_difference": -46.8, "mean_absolute_difference_as_percent_of_the_mean_size": 9.5, "mean_absolute_difference_in_changes_between_members_as_percent_of_their_mean_size": 27.8}, "HSE06 against r²SCAN+rVV10": {"on_each_member's_sign": {"agree": 3, "disagree": 0}, "on_each_pair's_order": {"agree": 3, "disagree": 0}, "mean_difference": -47.2, "mean_absolute_difference_as_percent_of_the_mean_size": 9.6, "mean_absolute_difference_in_changes_between_members_as_percent_of_their_mean_size": 29.8}}}, {"quantity": "the film's gap, in eV", "methods_and_checks": ["Single points, in VASP unless another code is named, on r²SCAN+rVV10 structures that the learned potential PET-MAD searched, at 0 K with static nuclei. One-shot HSE06 is HSE06's energy and levels on r²SCAN+rVV10's orbitals, without self-consistency. The crystals' ionisation energies in HSE06, one-shot or self-consistent, against 9 from photoemission on oxides and GaN: 7% off on average (our mark is 10%), and 3 are too large in size; the changes between them are 71% off (mark 50%), and 24 of 27 go the right way. This missed our marks. A search with twice the effort, from another seed, found a lower form, by over 0.02 J/m², in 3 of 34 films with an ending or moved ions that keep their phase. The largest gain was 0.09 J/m², or 8% of their mean surface energy. The records give the forms so found, but a film with no such start may have missed as much. With hydrogen on the faces, the levels depend on which of several nearly tied arrangements is lowest. In 33 of our first 94 watered films with several forms, those within 0.1 eV of each other differed by over 0.5 eV in the vacuum's step, and by up to 1.9 eV, or 30% of an ionisation energy. One-shot gaps are wider than self-consistent ones by 10% in TiO2, 32% in CeO2, and within 5% of them in our other compounds that had both."], "members": [{"member": "HfO2", "r²SCAN+rVV10": 3.65, "one-shot HSE06": 4.78, "HSE06": 4.7}, {"member": "ZrO2", "r²SCAN+rVV10": 3.46, "one-shot HSE06": 4.69, "HSE06": 4.64}, {"member": "Hf0.5Zr0.5O2", "r²SCAN+rVV10": 3.58, "one-shot HSE06": 4.77, "HSE06": 4.7}], "agreement": {"margin": 0.05, "all methods": {"on_each_member's_sign": {"agree": 3, "disagree": 0}, "on_each_pair's_order": {"agree": 2, "disagree": 0, "too_close_to_tell": 1}}, "one-shot HSE06 against r²SCAN+rVV10": {"on_each_member's_sign": {"agree": 3, "disagree": 0}, "on_each_pair's_order": {"agree": 2, "disagree": 0, "too_close_to_tell": 1}, "mean_difference": 1.18, "mean_absolute_difference_as_percent_of_the_mean_size": 33.2, "mean_absolute_difference_in_changes_between_members_as_percent_of_their_mean_size": 52.6}, "HSE06 against r²SCAN+rVV10": {"on_each_member's_sign": {"agree": 3, "disagree": 0}, "on_each_pair's_order": {"agree": 2, "disagree": 0, "too_close_to_tell": 1}, "mean_difference": 1.12, "mean_absolute_difference_as_percent_of_the_mean_size": 31.3, "mean_absolute_difference_in_changes_between_members_as_percent_of_their_mean_size": 68.4}}}, {"quantity": "the crystal's ionisation energy through the film's faces, as their mean, in eV", "methods_and_checks": ["Single points, in VASP unless another code is named, on r²SCAN+rVV10 structures that the learned potential PET-MAD searched, at 0 K with static nuclei. One-shot HSE06 is HSE06's energy and levels on r²SCAN+rVV10's orbitals, without self-consistency. The crystals' ionisation energies in HSE06, one-shot or self-consistent, against 9 from photoemission on oxides and GaN: 7% off on average (our mark is 10%), and 3 are too large in size; the changes between them are 71% off (mark 50%), and 24 of 27 go the right way. This missed our marks. A search with twice the effort, from another seed, found a lower form, by over 0.02 J/m², in 3 of 34 films with an ending or moved ions that keep their phase. The largest gain was 0.09 J/m², or 8% of their mean surface energy. The records give the forms so found, but a film with no such start may have missed as much. With hydrogen on the faces, the levels depend on which of several nearly tied arrangements is lowest. In 33 of our first 94 watered films with several forms, those within 0.1 eV of each other differed by over 0.5 eV in the vacuum's step, and by up to 1.9 eV, or 30% of an ionisation energy. One-shot gaps are wider than self-consistent ones by 10% in TiO2, 32% in CeO2, and within 5% of them in our other compounds that had both."], "members": [{"member": "HfO2", "r²SCAN+rVV10": 6.22, "one-shot HSE06": 6.98, "HSE06": 6.92}, {"member": "ZrO2", "r²SCAN+rVV10": 6.15, "one-shot HSE06": 6.9, "HSE06": 6.85}, {"member": "Hf0.5Zr0.5O2", "r²SCAN+rVV10": 6.14, "one-shot HSE06": 6.89, "HSE06": 6.83}], "agreement": {"margin": 0.05, "all methods": {"on_each_member's_sign": {"agree": 3, "disagree": 0}, "on_each_pair's_order": {"agree": 2, "disagree": 0, "too_close_to_tell": 1}}, "one-shot HSE06 against r²SCAN+rVV10": {"on_each_member's_sign": {"agree": 3, "disagree": 0}, "on_each_pair's_order": {"agree": 2, "disagree": 0, "too_close_to_tell": 1}, "mean_difference": 0.753, "mean_absolute_difference_as_percent_of_the_mean_size": 12.2, "mean_absolute_difference_in_changes_between_members_as_percent_of_their_mean_size": 12.5}, "HSE06 against r²SCAN+rVV10": {"on_each_member's_sign": {"agree": 3, "disagree": 0}, "on_each_pair's_order": {"agree": 2, "disagree": 0, "too_close_to_tell": 1}, "mean_difference": 0.697, "mean_absolute_difference_as_percent_of_the_mean_size": 11.3, "mean_absolute_difference_in_changes_between_members_as_percent_of_their_mean_size": 12.5}}}, {"quantity": "the mean surface stress, in N/m", "methods_and_checks": ["Single points, in VASP unless another code is named, on r²SCAN+rVV10 structures that the learned potential PET-MAD searched, at 0 K with static nuclei. One-shot HSE06 is HSE06's energy and levels on r²SCAN+rVV10's orbitals, without self-consistency. It hasn't been checked against measurements. A search with twice the effort, from another seed, found a lower form, by over 0.02 J/m², in 3 of 34 films with an ending or moved ions that keep their phase. The largest gain was 0.09 J/m², or 8% of their mean surface energy. The records give the forms so found, but a film with no such start may have missed as much."], "members": [{"member": "HfO2", "r²SCAN+rVV10": 0.38}, {"member": "ZrO2", "r²SCAN+rVV10": 0.45}, {"member": "Hf0.5Zr0.5O2", "r²SCAN+rVV10": 0.5}]}, {"quantity": "the vacuum's level beside the polarisation's negative face, over that beside its positive one, in eV", "methods_and_checks": ["Single points, in VASP unless another code is named, on r²SCAN+rVV10 structures that the learned potential PET-MAD searched, at 0 K with static nuclei. One-shot HSE06 is HSE06's energy and levels on r²SCAN+rVV10's orbitals, without self-consistency. It hasn't been checked against measurements. A search with twice the effort, from another seed, found a lower form, by over 0.02 J/m², in 3 of 34 films with an ending or moved ions that keep their phase. The largest gain was 0.09 J/m², or 8% of their mean surface energy. The records give the forms so found, but a film with no such start may have missed as much. With hydrogen on the faces, the levels depend on which of several nearly tied arrangements is lowest. In 33 of our first 94 watered films with several forms, those within 0.1 eV of each other differed by over 0.5 eV in the vacuum's step, and by up to 1.9 eV, or 30% of an ionisation energy."], "members": [{"member": "HfO2", "r²SCAN+rVV10": 1.31, "r²SCAN": 1.3, "PBEsol": 1.27, "LDA": 1.31}, {"member": "ZrO2", "r²SCAN+rVV10": 1.36, "r²SCAN": 1.35, "PBEsol": 1.31, "LDA": 1.35}, {"member": "Hf0.5Zr0.5O2", "r²SCAN+rVV10": 1.24, "r²SCAN": 1.24, "PBEsol": 1.2, "LDA": 1.24}], "agreement": {"margin": 0.05, "all methods": {"on_each_member's_sign": {"agree": 3, "disagree": 0}, "on_each_pair's_order": {"agree": 2, "disagree": 0, "too_close_to_tell": 1}}, "r²SCAN against r²SCAN+rVV10": {"on_each_member's_sign": {"agree": 3, "disagree": 0}, "on_each_pair's_order": {"agree": 2, "disagree": 0, "too_close_to_tell": 1}, "mean_difference": -0.00667, "mean_absolute_difference_as_percent_of_the_mean_size": 0.5, "mean_absolute_difference_in_changes_between_members_as_percent_of_their_mean_size": 8.3}, "PBEsol against r²SCAN+rVV10": {"on_each_member's_sign": {"agree": 3, "disagree": 0}, "on_each_pair's_order": {"agree": 2, "disagree": 0, "too_close_to_tell": 1}, "mean_difference": -0.0433, "mean_absolute_difference_as_percent_of_the_mean_size": 3.3, "mean_absolute_difference_in_changes_between_members_as_percent_of_their_mean_size": 8.3}, "LDA against r²SCAN+rVV10": {"on_each_member's_sign": {"agree": 3, "disagree": 0}, "on_each_pair's_order": {"agree": 2, "disagree": 0, "too_close_to_tell": 1}, "mean_difference": -0.00333, "mean_absolute_difference_as_percent_of_the_mean_size": 0.3, "mean_absolute_difference_in_changes_between_members_as_percent_of_their_mean_size": 8.3}}}, {"quantity": "the polar shift in the film's middle, as a percentage of the crystal's", "methods_and_checks": ["Single points, in VASP unless another code is named, on r²SCAN+rVV10 structures that the learned potential PET-MAD searched, at 0 K with static nuclei. One-shot HSE06 is HSE06's energy and levels on r²SCAN+rVV10's orbitals, without self-consistency. It hasn't been checked against measurements. A search with twice the effort, from another seed, found a lower form, by over 0.02 J/m², in 3 of 34 films with an ending or moved ions that keep their phase. The largest gain was 0.09 J/m², or 8% of their mean surface energy. The records give the forms so found, but a film with no such start may have missed as much. With hydrogen on the faces, the levels depend on which of several nearly tied arrangements is lowest. In 33 of our first 94 watered films with several forms, those within 0.1 eV of each other differed by over 0.5 eV in the vacuum's step, and by up to 1.9 eV, or 30% of an ionisation energy."], "members": [{"member": "HfO2", "r²SCAN+rVV10": 111.0}, {"member": "ZrO2", "r²SCAN+rVV10": 112.0}, {"member": "Hf0.5Zr0.5O2", "r²SCAN+rVV10": 111.0}]}]}